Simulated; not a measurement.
{"formula": "CaCuO2", "space_group": "P4/mmm", "property": "magnetic ground state among collinear orders", "method": {"name": "r²SCAN", "program": "dft", "known_error": "On insulators without a U in our tests, it told rightly whether a magnet has a net moment or is an antiferromagnet in 124 of 135, missed measured ordered moments by 0.4 μB on average, and gave an order to 9 of 22 that really have none. Its competing phases and elements may have used one too. Put on one zero, their energies agreed within 0.13 meV per atom in nine of ten, but about one magnetic run in fifty ended in another state."}, "notes": ["The moments are spins alone, and a site's is that within a sphere whose radius is about 0.4 of its atom's shortest bond."], "caution": "Some of these results are doubtful; see the notes after them.", "structure": {"cell": {"a": 3.837, "c": 3.162}, "sites": [["Ca", "1a", 0, 0, 0], ["Cu", "1d", 0.5, 0.5, 0.5], ["O", "2e", 0, 0.5, 0.5]], "relaxed_in": "r²SCAN", "starting_structure": "a guess, made by putting other elements into another crystal's structure, and relaxing or resizing it with learned potentials"}, "values": {"magnetic_order": "antiferromagnetic", "kind_of_order_is_decided_in_this_method": true, "net_moment_μB_per_formula_unit": 0.0, "site_moments_μB": {"Cu": [0.47, -0.47]}, "list_of_orders": [{"order": "the ground state's order (spins opposed in all of the Cu–Cu pairs at 3.16 Å and all at 3.83 Å)", "energy_meV_per_magnetic_atom": -37}, {"order": "spins opposed in none of the Cu–Cu pairs at 3.16 Å and all at 3.83 Å", "energy_meV_per_magnetic_atom": -31}, {"order": "spins opposed in half of the Cu–Cu pairs at 3.16 Å and all at 3.83 Å", "energy_meV_per_magnetic_atom": -31}, {"order": "spins opposed in none of the Cu–Cu pairs at 3.16 Å and half at 3.83 Å (0.2 μB on Cu)", "energy_meV_per_magnetic_atom": -1.0}, {"order": "no moments", "energy_meV_per_magnetic_atom": 0}]}, "measured": ["The measured magnetic order is antiferromagnetic (quoted by Martinelli et al., arXiv:2110.06666, 2021).", "A real order can be non-collinear, or repeat over a longer distance than any of the few arrangements that are calculated."], "ground_state": {"method": "r²SCAN", "program": "dft", "energy_above_hull_meV_per_atom": 8}, "notes_on_the_results": {"notes": ["By their coarse meshes of k-points, the list's energies can be several meV off.", "The crystal's relaxation began in space group Cmme with 8 atoms in the primitive cell, and ended within 0.03 Å of the higher symmetry of space group P4/mmm.", "Learned potentials relaxed some other structures of this formula and put them higher, and DFT didn't calculate them, so one may still be lower.", "Spins are opposed in all of the Cu–Cu pairs at 3.16 Å and in all at 3.84 Å. The spins form alternating (111) layers, 2.1 Å apart. The pairs that O bridges at over 140° are Cu–O–Cu at 3.84 Å (180°), all opposed.", "This is the lowest state found from 12 collinear starts. The list's distances and energies, per Cu, are from rougher runs with fewer k-points, on the structure relaxed from parallel spins. With the two compared states relaxed and with the full k-points, this state lies 42 meV per Cu below the state without moments.", "Without a U, the gap in r²SCAN of a compound with moments on an open d shell can be several times too narrow."]}}